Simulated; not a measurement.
{"formula": "SnSiF6", "space_group": "Fm-3m", "property": "dielectric response", "method": {"name": "r²SCAN perturbation theory, at 0 K", "program": "dft", "known_error": "In our tests against measurements, in r²SCAN, electronic permittivities of main-group and closed-shell compounds were typically 4% too high (65 crystals)."}, "notes": ["The indices and the reflectance, at normal incidence, hold well below the gap and above the vibrations, and the polarisability is by Clausius and Mossotti's relation.", "Tensors have x along a and y in the plane of a and b, and a Born tensor is that of the atom at its site's listed position, with a row for each direction of the field.", "The listed frequencies are harmonic, at Γ and transverse, with each degenerate set given once, and a negative one is imaginary. Stability away from Γ wasn't calculated.", "The values leave out spin–orbit coupling.", "The remaining notes are on the crystal's structure and ground state.", "The gap of a halide in r²SCAN is typically 25 to 35% too narrow, by our tests."], "caution": "Some of these results are doubtful; see the notes after them.", "values": {"static_permittivity": null, "electronic_permittivity": 2.14, "ionic_permittivity": null, "refractive_index": 1.46, "principal_refractive_indices": [1.462, 1.462, 1.462], "birefringence": 0.0, "reflectance_below_the_gap": 0.035, "electronic_polarisability_Å3_per_formula_unit": 9.01, "static_permittivity_tensor": null, "electronic_permittivity_tensor": [[2.14, 0, 0], [0, 2.14, 0], [0, 0, 2.14]], "born_charges_e": [{"site": "Sn", "mean": 3.12}, {"site": "Si", "mean": 4.32}, {"site": "F", "mean": -1.24, "tensor": [[-2.43, 0, 0], [0, -0.64, 0], [0, 0, -0.64]]}], "infrared_active_frequencies_cm-1": [101, 460, 656], "permittivity_that_each_adds": null, "other_optical_frequencies_cm-1": [-48, 233, 366, 456, 682], "highest_polar_longitudinal_frequency_cm-1": 803}, "structure": {"cell": {"a": 8.188}, "sites": [["Sn", "4a", 0, 0, 0], ["Si", "4b", 0.5, 0.5, 0.5], ["F", "24e", 0.293, 0, 0]], "relaxed_in": "r²SCAN", "starting_structure": "a calculated one from the Alexandria database"}, "ground_state": {"method": "r²SCAN", "program": "dft", "energy_above_hull_meV_per_atom": 58, "magnetic_order": "none"}, "notes_on_the_results": {"notes": ["The static permittivity is too unsure to count as a result. A vibration at Γ is imaginary, at 48i cm⁻¹, so in r²SCAN the crystal would distort, unless zero-point motion or heat holds it. The ions' response holds only at a minimum. Moving the atoms along the vibration at 48i cm⁻¹ would lower the space group to I4/m, R-3 or C2/m, or further, depending on how its components are combined. As calculated, the static permittivity would be 12.1.", "The lowest optical vibration's kinetic energy is 100% F, and the highest one's 100% F.", "The structure's symmetry forbids piezoelectricity.", "The remaining notes are on the crystal's structure and ground state.", "The crystal lies 58 meV per atom above another structure of this formula, one built by analogy with a form of SnGeF₆, in space group C2/c."]}, "run_times": {"this_property": ["r²SCAN DFPT Γ-point phonons, permittivity and Born charges with their ground state (8 atoms, 4×4×4 k-mesh, further k-points of its own for the field's response): 36 s on 4 vCPUs (Intel Xeon)."]}}